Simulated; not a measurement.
{"formula": "(NH3OH)2SiF6·2H2O", "space_group": "C2/c", "property": "relaxed structure and formation energy", "method": {"name": "r²SCAN+rVV10", "program": "dft", "known_error": "On molecular and organic crystals with hydrogen in our tests, none with a Hubbard U, it put 14 formation energies 0.1 eV per atom below their measured enthalpies, and made volumes 5% too small, on average. Its competing phases and elements may have used any of our builds. Put on one zero, their energies agreed within 0.13 meV per atom in nine of ten, but about one magnetic run in fifty ended in another state."}, "notes": ["The hull is built from a list of measured and predicted phases of these elements, in the same method. Most of those were relaxed by a learned potential and then loosely by DFT, which in a few left the potential's cell as it was.", "The formation energy leaves out zero-point energy, which matters with so much hydrogen, and in our tests those of compounds rich in N–H bonds lay 0.06 to 0.19 eV per atom below their measured enthalpies.", "The cohesive energy is relative to free atoms, and not to free molecules.", "A label such as H1 counts that element's sites, in the structure's order.", "Our list of phases has no other structure of this formula, so none was compared.", "In a crystal of molecules, the gap in r²SCAN+rVV10 was typically 35 to 45% narrower than by G₀W₀ in our tests."], "structure": {"cell": {"a": 13.166, "b": 7.239, "c": 10.266, "beta": 128.81}, "sites": [["N", "8f", 0.2437, 0.0787, 0.1999], ["H", "8f", 0.0608, 0.2784, 0.4192], ["H", "8f", 0.0583, 0.4968, 0.421], ["H", "8f", 0.1441, 0.0657, 0.1248], ["H", "8f", 0.1801, 0.4115, 0.3685], ["H", "8f", 0.2179, 0.389, 0.6783], ["H", "8f", 0.231, 0.3191, 0.845], ["Si", "4e", 0, 0.8856, 0.25], ["O", "8f", 0.1148, 0.389, 0.458], ["O", "8f", 0.2004, 0.4081, 0.2891], ["F", "8f", 0.0054, 0.0526, 0.3713], ["F", "8f", 0.0043, 0.2778, 0.8718], ["F", "8f", 0.1643, 0.1152, 0.874]], "relaxed_in": "r²SCAN+rVV10", "before_relaxation": {"source": "a measured one from the Crystallography Open Database", "space_group": "C2/c", "cell": {"a": 13.343, "b": 7.336, "c": 10.447, "beta": 127.87}, "sites": [["N", "8f", 0.2407, 0.0772, 0.195], ["H", "8f", 0.0683, 0.303, 0.4284], ["H", "8f", 0.0688, 0.475, 0.4286], ["H", "8f", 0.1654, 0.067, 0.1441], ["H", "8f", 0.1912, 0.419, 0.3622], ["H", "8f", 0.229, 0.399, 0.7087], ["H", "8f", 0.2378, 0.342, 0.8372], ["Si", "4e", 0, 0.8861, 0.25], ["O", "8f", 0.1144, 0.3908, 0.4606], ["O", "8f", 0.2052, 0.4098, 0.2967], ["F", "8f", 0.0041, 0.0483, 0.3671], ["F", "8f", 0.0037, 0.2739, 0.8678], ["F", "8f", 0.1593, 0.1157, 0.8689]]}}, "values": {"formation_energy_eV_per_atom": -1.456, "energy_above_hull_meV_per_atom": 135, "cohesive_energy_eV_per_atom": 3.82, "band_gap_eV": 7.06, "gap_is_direct": true, "least_direct_gap_eV": 7.06, "density_g_per_cm3": 2.14, "volume_Å3_per_atom": 7.63, "magnetic_order": "none", "dimensions_of_bonding": 0, "is_polar": false, "nearest_neighbours_Å": {"H–O": 0.98, "N–H": 1.03, "Si–F": 1.69}, "neighbours": {"N": "3 H (2 at 1.03 and 1 at 1.04 Å) and 1 O at 1.41 Å", "H1 and H2": "1 O at 0.98 Å, facing 1 F at 1.72 to 1.73 Å (O–H···F 161 to 164°)", "H3 and H6": "1 N at 1.03 Å, facing 1 F at 1.83 to 2.00 Å (N–H···F 143 to 166°)", "H4": "1 O at 1.00 Å, facing 1 O at 1.61 Å (O–H···O 165°)", "H5": "1 N at 1.04 Å, facing 1 O at 1.76 Å (N–H···O 161°)", "Si": "6 F (2 at 1.69 and 4 at 1.70 Å) [SiF₆ octahedron]", "O1": "2 H at 0.98 Å (108° apart)", "O2": "1 H at 1.00 Å and 1 N at 1.41 Å", "F1, F2 and F3": "1 Si at 1.69 to 1.70 Å"}, "lowest_mixture_of_other_formulas": [{"formula": "(H3O)2SiF6·4H2O", "space_group": "P2_1/c", "share_of_atoms": 0.72, "formation_energy_eV_per_atom": -1.651, "structure_is_from": "the Materials Project"}, {"formula": "(NH4)2SiF6", "space_group": "P6_3mc", "share_of_atoms": 0.227, "formation_energy_eV_per_atom": -1.766, "structure_is_from": "the Materials Project"}, {"formula": "N2", "space_group": "P4_2/mnm", "share_of_atoms": 0.053, "formation_energy_eV_per_atom": -0.047, "structure_is_from": "the Materials Project"}], "energy_above_that_mixture_meV_per_atom": 135}, "measured": ["Measured at an unlisted temperature: a = 13.343 Å, b = 7.336 Å, c = 10.447 Å and β = 127.87° (Acta Chimica Slovenica 49, 243, 2002; COD 1531601). The relaxed volume is 5.5% smaller. In the measured cell, the relaxed fractional coordinates put every atom but H within 0.07 Å of its measured place, and every H within 0.27 Å. A measured place of H is often rough, above all where it was found with X-rays, which hardly see H and put it too near the atom that it is bonded to.", "Measured: volume 8.07 Å³/atom (diffraction)."], "notes_on_the_results": {"notes": ["DFT reaches this structure both by itself and after a learned potential has taken the relaxation's first steps. No distortion of lower symmetry was looked for, except any that an order of spins or orbitals brings, so the crystal may be unstable against one.", "Its volume ends 6% smaller than in the measured structure from which it began. The calculation leaves out thermal and zero-point expansion.", "The strongest bonds, judged by their lengths, form separate SiF₆, NH₃OH and H₂O groups, and the shortest contact between those is H–O at 1.61 Å. Between atoms other than H it is O–O at 2.60 Å.", "The formation energy is relative to N₂ molecules, H₂ molecules, diamond Si, O₂ molecules and F₂ molecules.", "The relaxed crystal is itself among the listed phases, one from the Materials Project, and the Materials Project or the COD lists a sample in its space group.", "No moments survive from a start with parallel spins.", "The band gap is direct, at Γ. The valence bands are as high at the zone-boundary point k = (1, 0, 0), to within 0.01 eV. Here k is in the reciprocal axes of the conventional cell."]}, "run_times": {"relaxation_and_ground_state": ["The learned potential PET-MAD, first guess at the structure, which DFT may not use (50 atoms): 23 s on 4 vCPUs (AMD EPYC).", "r²SCAN+rVV10 single point, 2 runs (50 atoms, spin-polarised): 11 s (36 k-points) and 12 s (3×3×3 k-mesh) on 16 vCPUs (AMD EPYC).", "r²SCAN+rVV10 relaxation, 4 runs (50 atoms): from 11 s (18 k-points, 5 steps) to 17 s (36 k-points, 10 steps) on 16 vCPUs (AMD EPYC), summing to 53 s.", "r²SCAN+rVV10 single point with band energies, 2 runs (50 atoms, 36 k-points): 7 s (bands at 48 k-points) and 10 s (bands at 21 k-points) on 16 vCPUs (AMD EPYC).", "Together these used 26 vCPU-minutes."]}}